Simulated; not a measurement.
{"step": "MoBr4* + Al* → MoBr3* + AlBr*", "covered_by": "Al*, 16 in the cell, or 14.3 a nm²", "face": "Mo(110)", "about": "Part of a network of reactions for the thermal atomic layer deposition of Mo on itself. The slab was cut from the crystal at rev-vdW-DF2's lattice (a = 3.149 Å), and is 6.7 Å thick, with its lowest 50% of atoms held. In rev-vdW-DF2's tests of this slab with Cl, CO and an adatom, a finer k-mesh than the energies' moved an energy of adsorption by up to 0.03 eV (1.5%), a wider cell (where the site was the same) by 0.02 eV (0.8%), and more held layers by 0.02 eV (0.9%), where the percentages are of those energies' mean size. ", "method": "Plane-wave PAW DFT in our DFT code. rev-vdW-DF2 made the structures and vibrations, from starts that learned potentials proposed, and r²SCAN+rVV10, optB88-vdW and RPBE are single points on those structures. optB88-vdW is close kin to rev-vdW-DF2, so their agreement shows little. RPBE has no dispersion, so it binds large fragments too weakly, to the slab and to each other. A star marks what is adsorbed. Energies are electronic, with no zero-point energy unless they say so. PET-MAD ran with D3 dispersion. The slab is Mo64, with its lowest 32 atoms held, in a cell of 1.12 nm² by 27.5 Å, with a dipole correction. Its k-mesh is 2×2 shifted for structures and 3×3 for energies, which are extrapolated from a Gaussian smearing of 0.2 eV. Each energy had a search for lower electronic states. rev-vdW-DF2's also tested for a magnet, and the other methods have spin only where it found one. In a bond or a structure the slab's atoms are marked (s) and the layer's (l), and z is from the slab's highest atom under the layer alone. Atoms count as bonded within 1.22 times the sum of their covalent radii plus 0.1 Å, and hollows of different stacking aren't told apart. Wavenumbers are with the slab held still, so by the reduced mass the stretch of a bond to one of its atoms is too low, by up to about half where that atom is much the lighter. The layer is held still too, so the stretch of a heavy atom's bond to one of its light atoms can be several times too low. The layer serves as the surface. Its atoms stay near their places in the lowest arrangement found in which all touch the slab, and none of the slab's moves by over about 1.8 Å. Each energy is taken against that layer alone. Whatever the equation names is added to the whole layer. Whether such a layer would form, or last at a process's temperature, isn't tested here. Each reactant and product is at its lowest found, in a cell of its own with the whole layer.", "the_layer_alone_in_rev-vdW-DF2": {"copies_by_their_bonds": {"Al to 3 Mo": 16}, "contacts_of_bonding_length_between_copies": {"Al–Al": 48}}, "search": "The learned potential PET-MAD began 18 scans and 40 guesses with the bonds half made, and refined the lowest. DFT tried 3 of its lowest paths, and a lower one may exist. Moves between sites are taken to be faster than the step.", "known_errors": ["Against 15 barriers of small molecules on Ru, Rh, Ir and NiAl, derived from measurements (three are those of functionals that match molecular beams, one of them RPBE), the mean absolute error was 0.41 eV (46% of the mean size) in rev-vdW-DF2, 0.50 (55%) in r²SCAN+rVV10, 0.35 (39%) in optB88-vdW and 0.16 (18%) in RPBE. On average rev-vdW-DF2 put the 7 from the gas 0.56 eV (77%) too low, the 5 splittings on the surface 0.29 eV (31%) too low and the 3 recombinations 0.28 eV (22%) too high. In rev-vdW-DF2, 29 differences between them of over 0.2 eV (0.87 on average) were 58% off, and 86% had the right sign. So rev-vdW-DF2 missed our pass mark (0.2 eV and 25%, with differences under 50% off and 85% right in sign). RPBE met it. Trends between faces are barely tested. No measured case had a halogen, a precursor or a large ligand, or was on Mo or a silicide.", "In all 26 whole reactions that were checked against tabulated enthalpies (of metal halides, carbonyls and RuO₄), all four methods put the way from the gaseous precursor to the film too far uphill, by a mean 1.6 to 1.9 eV a molecule (47% to 57% of the mean size). Their spread doesn't show this error, and how it's shared among the steps is unknown.", "That check is of clean faces. Among spectators only two values were checked, water's binding among O on Ru and CO's barrier to burning among O on Rh (with 0.44 of a layer, against the measured 0.5), and the mean absolute error was 0.18 eV (20% of the mean size) in rev-vdW-DF2, 0.33 (37%) in r²SCAN+rVV10, 0.18 (21%) in optB88-vdW and 0.27 (30%) in RPBE. These are too few for a pass.", "A lower arrangement may exist. A fragment that is no step's reactant has seldom had such a start.", "Of 161 random states and tops on covered faces, a search twice as long from another seed found one lower by over 0.1 eV for 29 (18%), by 1.12 eV at most, and only a higher one for 25. It found one for 1 of the 2 that had none.", "In 14 random cases with no spin in the narrower cells, VASP's r²SCAN+rVV10 gave the saddles' heights over their two ends within 0.008 eV of this program's on average (1.0% of their mean size), and 0.04 eV at worst."], "outcome": "The top is a saddle that was converged on DFT's forces, with a negative curvature along its mode. DFT relaxations from its two sides gave the structures before and after it. Those could stop at 0.05 eV/Å, so either may be a shelf and no true minimum.", "top_above_the_reactants_eV": {"covered": {"rev-vdW-DF2": 0.41, "r²SCAN+rVV10": 0.65, "optB88-vdW": 0.33, "RPBE": 0.31, "range": "0.34 eV, 80% of their mean size (0.32 eV without RPBE)"}, "clean": {"rev-vdW-DF2": 0.4, "r²SCAN+rVV10": 0.52, "optB88-vdW": 0.41, "RPBE": 0.45}}, "rise_of_the_top_from_the_clean_face_eV": {"rev-vdW-DF2": 3.14, "r²SCAN+rVV10": 3.26, "optB88-vdW": 3.01, "RPBE": 2.3, "range": "0.96 eV, 33% of their mean size (0.25 eV without RPBE)", "signs": "agree"}, "rates": {"about": "By transition-state theory, at kT/h over the highest in free energy of the top and the two sides, with no tunnelling, diffusion or count of equivalent paths. Where two fragments meet, a constant is per site, and is to be multiplied by both coverages. The adsorbate's atoms vibrate harmonically on a rigid slab, with imaginary modes and those under 50 cm⁻¹ raised to that, which understates the entropy of what is loosely bound. They leave out the layer's own vibrations and the entropy of its arrangements. The products apart have no energy here, so no rise to them is counted.", "°C": [200, 300, 400], "forward": {"rev-vdW-DF2_zero_point_change_to_the_top_eV": -0.01, "rev-vdW-DF2_prefactor_over_the_top_at_300_°C_per_s": "6.3e+12", "log10_rate_constant_per_s": {"rev-vdW-DF2": [8.5, 9.3, 9.8], "r²SCAN+rVV10": [6.0, 7.2, 8.0], "optB88-vdW": [9.4, 10.0, 10.4], "RPBE": [9.6, 10.2, 10.6], "range": [3.6, 3.0, 2.6], "range_without_RPBE": [3.4, 2.8, 2.4]}}}, "in_rev-vdW-DF2": {"apart": {"MoBr4*": "Mo to 4 Al; Br to 2 Al; Br to 1 Al (×3)", "Al*": "Al to 4 Al"}, "along_the_path": {"before": {"eV_against_the_top_on_the_structures_mesh": -0.19, "parting_Mo1–Br2_Å": 2.52, "forming_Br2–Al6_Å": 3.51, "bonded": "Mo to 4 Al; Br to 2 Al (×2); Al to 4 Al"}, "top": {"eV_against_the_top_on_the_structures_mesh": 0.0, "parting_Mo1–Br2_Å": 3.0, "forming_Br2–Al6_Å": 2.52, "bonded": "Mo to 4 Al; Br to 2 Al (×2); Al to 4 Al"}, "after": {"eV_against_the_top_on_the_structures_mesh": -0.64, "parting_Mo1–Br2_Å": 5.94, "forming_Br2–Al6_Å": 2.27, "bonded": "Mo to 4 Al; Br to 2 Al (×2); Al to 4 Al"}}, "at_the_top": {"bonds_to_the_slab_Å": {"Mo1–Al(l)": [2.57, 2.61, 2.67, 2.77], "Br3–Al(l)": [2.64, 2.95], "Br5–Al(l)": [2.6, 2.85], "Al6–Al(l)": [2.56, 2.59, 2.84, 3.04]}, "own_bonds_Å": {"Mo1–Br2": 3.0, "Mo1–Br3": 2.75, "Mo1–Br4": 2.5, "Mo1–Br5": 2.81, "Br2–Al6": 2.52}, "bader_charge_e": -2.42, "bader_charges_e": {"Mo1": -0.5, "Br2": -0.69, "Br3": -0.63, "Br4": -0.48, "Br5": -0.65, "Al6": 0.52}, "work_function_eV": {"the_layer_alone": 4.59, "with_it": 5.24}, "wavenumbers_cm-1": "48i 22 40 42 54 62 65 88 99 114 118 122 148 176 181 193 251 269", "structure_Å": "Mo1 0.00 0.00 4.07; Br2 -2.62 0.00 5.54; Br3 0.14 2.70 4.57; Br4 1.64 -0.19 5.95; Br5 -0.27 -2.77 4.47; Al6 -4.70 -0.11 4.14; Al(l) -1.50 1.24 2.25; Al(l) 1.35 1.31 2.27; Al(l) -1.00 -1.35 2.11; Al(l) 1.70 -1.25 2.27; Al(l) 0.20 3.86 2.20; Al(l) 0.10 -3.94 2.18; Al(l) -4.19 1.39 2.12; Al(l) -6.83 1.20 2.39; Al(l) -6.37 -1.46 2.28; Al(l) -3.68 -1.36 2.11"}}, "notes": ["The equation's Al* is a further atom on the whole layer, which is often bound more weakly than the layer's own, and its coverage isn't the layer's. Handing the same piece to the layer's own atoms is another step, the plain splitting."], "doubts": ["Some of these results are doubtful; see the notes after them."], "notes_on_the_results": {"doubts": ["On PET-MAD 13 of 112 starts of MoBr4* broke up, so it may split as it lands. Its state is only the lowest that stayed whole.", "In rev-vdW-DF2 4 of 6 starts of MoBr4* on the clean face didn't stay as they were. The lowest of those became Mo* + 4 Br*, 1.16 eV below the given state, which may be short-lived.", "On PET-MAD 110 of 112 starts of MoBr4* on the clean face broke up, so it may split as it lands. Its state is only the lowest that stayed whole."]}, "run_times": ["a search for a fragment's layers with the learned potential PET-MAD (82 atoms): 610 s on 16 vCPUs (AMD EPYC).", "anneals by molecular dynamics, and relaxations with a learned potential, and not DFT (80 atoms): 119 s on one shared H100.", "relaxations with a learned potential, and not DFT (80 atoms): 1 s on one shared H100.", "rev-vdW-DF2 relaxation of a slab in our DFT code, 3 runs (80 atoms): 33 to 111 s each on 16 vCPUs (AMD EPYC, Intel Xeon).", "rev-vdW-DF2 single point on a slab in our DFT code, with a search for lower electronic states, 4 runs (80 to 86 atoms): 63 to 671 s each on 16 vCPUs (AMD EPYC, Intel Xeon).", "a search for a fragment's poses with the learned potential PET-MAD (85 atoms): 609 s on 16 vCPUs (AMD EPYC).", "a search for a step's saddles with the learned potential PET-MAD (86 atoms): 1,566 s on 16 vCPUs (AMD EPYC).", "rev-vdW-DF2 search for a saddle and its ends in our DFT code, with the learned potential PET-MAD choosing the steps (86 atoms): 1,686 s on 16 vCPUs (Intel Xeon).", "r²SCAN+rVV10 single point on a slab in our DFT code, with a search for lower electronic states, 2 runs (80 to 86 atoms): 189 to 371 s each on 16 vCPUs (AMD EPYC, Intel Xeon).", "optB88-vdW single point on a slab in our DFT code, with a search for lower electronic states, 2 runs (80 to 86 atoms): 52 to 86 s each on 16 vCPUs (AMD EPYC).", "RPBE single point on a slab in our DFT code, with a search for lower electronic states, 2 runs (80 to 86 atoms): 42 to 104 s each on 16 vCPUs (AMD EPYC, Intel Xeon).", "rev-vdW-DF2 force constants of an adsorbate by finite differences in our DFT code (86 atoms): 1,173 s on 16 vCPUs (Intel Xeon)."]}